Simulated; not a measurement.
{"formula": "ZnGeP2", "space_group": "I-42d", "property": "the optical frequencies, with the atoms that move in each", "method": {"name": "lattice dynamics at Γ, starting from the crystal as relaxed in r²SCAN0", "program": "our DFT code", "run_in": "r²SCAN0", "as_run": ["Our DFT code calculated the vibrations at Γ by perturbation theory in r²SCAN0, for the relaxed crystal. The force constants come from a coarser k-mesh than usual, and are corrected by the change that r²SCAN shows between the two."], "in_general": "The harmonic frequencies at the zone centre of the primitive cell are calculated in the ground state's own method and magnetic order, for a metal or an insulator. They leave out the longitudinal shift, anharmonicity and the rest of the zone, so they can't show that a crystal is stable. Against 15 or more crystals' measurements, r²SCAN's and HSE06's highest frequency was typically 2 or 3% off, more if soft. Our DFT code gives the force constants, or VASP the forces on displaced atoms, from which our own scripts take them. The scripts impose the crystal's symmetry and the acoustic sum rule, and find the modes."}, "notes": ["Our DFT code calculated the vibrations at Γ by perturbation theory in r²SCAN0, for the relaxed crystal. The force constants come from a coarser k-mesh than usual, and are corrected by the change that r²SCAN shows between the two."], "values": {"lowest_optical_vibration_at_Γ_in_cm⁻¹": 104, "highest_vibration_at_Γ_without_the_longitudinal_shift_in_cm⁻¹": 415}, "structure": {"cell": {"a": 5.444, "c": 10.674}, "sites": [["Zn", "4a", 0, 0, 0], ["Ge", "4b", 0, 0, 0.5], ["P", "8d", 0.2576, 0.25, 0.125]], "relaxed_in": "r²SCAN0", "starting_structure": "a measured one from the Crystallography Open Database"}, "notes_on_the_results": {"notes": ["Optical vibrations at Γ in cm⁻¹, each with the element that has the largest share of its kinetic energy: 104 (×2, 64% Zn), 128 (50% Zn), 129 (68% Zn), 151 (×2, 53% Ge), 210 (×2, 51% Zn), 254 (68% Ge), 329 (100% P), 333 (×2, 81% P), 338 (100% P), 346 (75% P), 378 (×2, 71% P), 380 (100% P), 398 (×2, 75% P), 401 (86% P), 415 (82% P). In a polar crystal these are the transverse frequencies.", "Each element's frequency in cm⁻¹, if one of its atoms moved in every primitive cell, all in step, with the other atoms held, as a root mean square over sites and directions: Zn 178, Ge 234 and P 339. The root mean square of all the frequencies at Γ, with the three acoustic ones as zero, is 281 cm⁻¹."]}, "run_times": {"this_calculation": ["Our DFT code, r²SCAN0 DFPT Γ-point phonons with their ground state (8 atoms, 75 k-points): 8.9 min on 16 vCPUs (Intel Xeon).", "Our DFT code, r²SCAN DFPT Γ-point phonons with their ground state, 2 runs (8 atoms): 97 s (75 k-points) and 2.3 min (5×5×5 k-mesh) on 16 vCPUs (Intel Xeon).", "Together these used 3.4 vCPU-hours."]}}